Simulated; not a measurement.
{"formula": "Ni0.125Mg0.875O", "space_group": "Fm-3m", "property": "random alloy", "of": {"alloy": "Ni1-xMgxO", "x": 0.875}, "method": {"name": "r²SCAN+U (U = 2.4 eV on Ni) on a special quasirandom cell of 64 atoms, at 0 K and without the entropy of mixing; the gap is HSE06's without spin–orbit coupling, from that cell's highest filled level to its lowest empty one", "program": "The DFT code, and icet 4.0 for the arrangement", "known_error": "In our tests on 44 magnetic insulators of 3d metals, HSE06 missed the measured gap, mostly an edge of absorption, by 0.7 eV on average, and was usually too wide."}, "notes": ["The gap is that of one small arrangement, whose outermost levels may lie on a few atoms, so it can differ in a larger cell.", "The cell's spins were started in the antiferromagnetic order that was found for NiO. No other start was tried, so a lower state may exist, and a real alloy's spins may be disordered. The mixing energy is taken from each end member's own lowest state, which for MgO has no moments.", "r²SCAN+U can choose the wrong magnetic order for an end member, or give one to a crystal that really has none.", "The cell holds only 4 Ni atoms, so it is a rough stand-in for a random alloy.", "The distances are means over each shared site's 6 nearest atoms.", "The formation energy is relative to hcp Mg, Ni's fitted energy and O₂'s fitted energy.", "Our list of phases has no other structure of this formula, so none was compared."], "values": {"band_gap_eV": 5.53, "mixing_energy_meV_per_atom": -3.4, "interaction_parameter_eV_per_shared_site": -0.062, "formation_energy_eV_per_atom": -2.824, "net_spin_moment_μB_per_atom": 0.0, "mean_sizes_of_spin_moments_in_atomic_spheres_μB": {"Ni": 1.69}, "density_g_per_cm3": 4.0, "volume_Å3_per_atom": 9.26, "volume_above_vegards_law_percent": -0.1, "mean_nearest_neighbour_distances_Å": {"Ni–O": 2.11, "Mg–O": 2.1}}, "structure": {"cell": {"a": 4.201}, "sites": [[{"Ni": 0.125, "Mg": 0.875}, "4a", 0, 0, 0], ["O", "4b", 0.5, 0.5, 0.5]], "relaxed_in": "r²SCAN+U", "starting_structure": "one between the relaxed NiO and MgO, both begun in the structure of NiO, which is a measured one from the Crystallography Open Database"}, "ground_state": {"method": "r²SCAN+U", "program": "dft", "energy_above_hull_meV_per_atom": 3}, "notes_on_the_results": {"notes": ["Among measured and predicted phases the hull is of MgO (Fm-3m) and Mg3NiO4 (Pm-3m), and lies 6 meV per atom below the end members in this structure, from which the mixing energy is taken.", "The structure is the supercell's average, in NiO's symmetry, and the atoms lie up to 0.02 Å from its sites. A learned potential took the relaxation's first steps, and DFT finished it."]}, "run_times": {"this_property": ["r²SCAN+U single point, 10 runs: from 2 s (2 atoms, 8×8×8 k-mesh, spin-polarised) to 8 s (4 atoms, 1,323 k-points, spin-polarised) on 4 vCPUs, summing to 35 s.", "r²SCAN+U single point (64 atoms, 96 k-points, spin-polarised): 11 min on 16 vCPUs (AMD EPYC).", "r²SCAN+U relaxation, 2 runs (spin-polarised, 5 steps): 5 s (2 atoms, 8×8×8 k-mesh) and 8 s (4 atoms, 256 k-points) on 4 vCPUs (Intel Xeon).", "r²SCAN+U relaxation (64 atoms, 3×3×3 k-mesh, spin-polarised, 4 steps): 4.0 min on 16 vCPUs (AMD EPYC).", "r²SCAN+U single point with band energies, 2 runs (4 atoms, 1,323 k-points, spin-polarised): 9 s (bands at 156 k-points) and 9 s (bands at 35 k-points) on 4 vCPUs (Intel Xeon).", "r²SCAN+U single point with band energies, 3 runs (64 atoms, 96 k-points, spin-polarised): from 22 min (bands at 97 k-points) to 31 min (bands at 15 k-points) on 16 vCPUs, summing to 78 min.", "The learned potential PET-MAD, first guess at the structure, which DFT may not use (2 atoms): 14 s on 4 vCPUs (AMD EPYC).", "r²SCAN single point, 3 runs (2 atoms): from 1 s (8×8×8 k-mesh, spin-polarised) to 2 s (2,000 k-points) on 4 vCPUs (Intel Xeon), summing to 5 s.", "r²SCAN relaxation, 3 runs (2 atoms): from 1 s (8×8×8 k-mesh, 4 steps) to 2 s (6×6×6 k-mesh, 6 steps) on 4 vCPUs (Intel Xeon), summing to 4 s.", "r²SCAN single point with band energies, 2 runs (2 atoms, 2,000 k-points): 1 s (bands at 108 k-points) and 2 s (bands at 2 k-points) on 4 vCPUs (Intel Xeon).", "The learned potential PET-OMat, relaxations of the shaken end members, with the choice of their supercell (64 atoms): 29 s on 4 vCPUs (AMD EPYC).", "icet and the learned potential PET-OMat, search for a special quasirandom structure, and its relaxation to start DFT from (64 atoms): 38 s on 4 vCPUs (AMD EPYC).", "HSE06 single point with band energies (64 atoms, 12 k-points, bands at 6 k-points, spin-polarised): 35 min on 32 vCPUs (AMD EPYC).", "Together these used 44 vCPU-hours.", "Its runs, timed or not, include those on its pure end members."]}}